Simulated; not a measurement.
{"formula": "ScPd2Sb", "space_group": "Fm-3m", "property": "plasma frequency and Fermi velocity", "method": {"name": "r²SCAN", "program": "The DFT code and BoltzTraP2 26.3.1", "known_error": "In our tests on 28 metals, its plasma frequencies missed the measured ones by 13% in the median and were mostly too high, most of all in the magnets Fe and FeSn, at 1.7 and 2.6 times the measured."}, "notes": ["BoltzTraP2 interpolated the bands from 256 irreducible k-points. The sums over the Fermi surface are at 300 K, without spin–orbit coupling. The plasma frequency is Drude's, unscreened. All electrons are taken to have one mean free path λ, which isn't calculated. Correlations that make electrons heavier are left out."], "structure": {"cell": {"a": 6.567}, "sites": [["Sc", "4a", 0, 0, 0], ["Pd", "8c", 0.25, 0.25, 0.25], ["Sb", "4b", 0.5, 0.5, 0.5]], "relaxed_in": "r²SCAN", "starting_structure": "a calculated one from the Alexandria database"}, "values": {"plasma_frequency_eV": 3.47, "rms_fermi_velocity_1e5_m_per_s": 5.06, "resistivity_times_mean_free_path_1e-16_ohm_m2": 21.9}, "ground_state": {"method": "r²SCAN", "program": "dft", "energy_above_hull_meV_per_atom": 105, "magnetic_order": "none"}, "notes_on_the_results": {"notes": ["On their own k-mesh, these sums have 0.32 states per eV and atom at the Fermi level."]}, "run_times": {"this_property": ["r²SCAN single point with band energies, 5 runs (4 atoms, 9×9×9 k-mesh): from 7 s (bands at 45 k-points) to 12 s (bands at 320 k-points) on 4 vCPUs (Intel Xeon), summing to 50 s.", "BoltzTraP2, band interpolation and Boltzmann transport, 3 runs (4 atoms, 4 bands): from 6 s (45 irreducible k-points) to 10 s (104 irreducible k-points) on 4 vCPUs (AMD EPYC), summing to 24 s.", "Together these used 4.9 vCPU-minutes."]}}